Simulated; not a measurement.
{"formula": "C8H16N2S4", "space_group": "P2_1/c", "property": "electric field gradients and quadrupole couplings", "method": {"name": "r²SCAN+rVV10", "program": "dft", "known_error": "In our tests on 74 crystals, 83 quadrupole couplings of various elements lay typically 10% from the measured ones, and within 25% four times in five, though small ones can be far off."}, "notes": ["The gradients are for atoms at rest. Vzz is the tensor's principal value of largest size. A coupling is the size of eQVzz/h, for the isotope's tabulated quadrupole moment Q (Stone, IAEA, INDC(NDS)-0833, 2021). A site's number counts its element's sites in the structure's order.", "Our tests had no ²H, and no ¹⁴N in a molecule. Where water or a CH₃, NH₃ or NH₄ group turns, a measured coupling is an average, and can be far smaller.", "The remaining notes are on the crystal's structure and ground state.", "In a crystal of molecules, the gap in r²SCAN+rVV10 was typically 35 to 45% narrower than by G₀W₀ in our tests."], "caution": "Some of these results are doubtful; see the notes after them.", "structure": {"cell": {"a": 5.98, "b": 7.512, "c": 13.239, "beta": 92.22}, "sites": [["C", "4e", 0.0063, 0.2177, 0.1672], ["C", "4e", 0.2681, 0.138, 0.3036], ["C", "4e", 0.3462, 0.0337, 0.1344], ["C", "4e", 0.4352, 0.5638, 0.0323], ["H", "4e", 0.0366, 0.6663, 0.4079], ["H", "4e", 0.0346, 0.1385, 0.6629], ["H", "4e", 0.1305, 0.6936, 0.2826], ["H", "4e", 0.2737, 0.0522, 0.0585], ["H", "4e", 0.2549, 0.5472, 0.0191], ["H", "4e", 0.3534, 0.6084, 0.652], ["H", "4e", 0.4825, 0.7017, 0.0183], ["H", "4e", 0.5161, 0.0876, 0.1373], ["N", "4e", 0.2073, 0.1267, 0.2056], ["S", "4e", 0.124, 0.2511, 0.3881], ["S", "4e", 0.4803, 0.5207, 0.1656]], "relaxed_in": "r²SCAN+rVV10", "starting_structure": "a measured one from the Crystallography Open Database"}, "values": {"sites": {"C1": {"Vzz_1e21_V_per_m2": 3.56, "asymmetry": 0.14}, "C2": {"Vzz_1e21_V_per_m2": 1.93, "asymmetry": 0.73}, "C3": {"Vzz_1e21_V_per_m2": 3.44, "asymmetry": 0.1}, "C4": {"Vzz_1e21_V_per_m2": 2.83, "asymmetry": 0.44}, "H1": {"Vzz_1e21_V_per_m2": 2.81, "asymmetry": 0.1, "isotope": "2H", "quadrupole_coupling_size_MHz": 0.194, "highest_NQR_line_MHz": 0.151}, "H2": {"Vzz_1e21_V_per_m2": 2.68, "asymmetry": 0.08, "isotope": "2H", "quadrupole_coupling_size_MHz": 0.185, "highest_NQR_line_MHz": 0.142}, "H3": {"Vzz_1e21_V_per_m2": 2.72, "asymmetry": 0.08, "isotope": "2H", "quadrupole_coupling_size_MHz": 0.188, "highest_NQR_line_MHz": 0.144}, "H4": {"Vzz_1e21_V_per_m2": 2.74, "asymmetry": 0.09, "isotope": "2H", "quadrupole_coupling_size_MHz": 0.189, "highest_NQR_line_MHz": 0.146}, "H5": {"Vzz_1e21_V_per_m2": 2.67, "asymmetry": 0.05, "isotope": "2H", "quadrupole_coupling_size_MHz": 0.184, "highest_NQR_line_MHz": 0.141}, "H6": {"Vzz_1e21_V_per_m2": 2.68, "asymmetry": 0.08, "isotope": "2H", "quadrupole_coupling_size_MHz": 0.186, "highest_NQR_line_MHz": 0.143}, "H7": {"Vzz_1e21_V_per_m2": 2.72, "asymmetry": 0.06, "isotope": "2H", "quadrupole_coupling_size_MHz": 0.188, "highest_NQR_line_MHz": 0.144}, "H8": {"Vzz_1e21_V_per_m2": 2.7, "asymmetry": 0.07, "isotope": "2H", "quadrupole_coupling_size_MHz": 0.187, "highest_NQR_line_MHz": 0.143}, "N": {"Vzz_1e21_V_per_m2": -7.92, "asymmetry": 0.02, "Vzz_axis": "at 88° to its shortest bond (to C)", "isotope": "14N", "quadrupole_coupling_size_MHz": 3.92, "highest_NQR_line_MHz": 2.96}, "S1": {"Vzz_1e21_V_per_m2": 19.8, "asymmetry": 0.87, "isotope": "33S", "quadrupole_coupling_size_MHz": 33.3, "highest_NQR_line_MHz": 18.6}, "S2": {"Vzz_1e21_V_per_m2": -20.0, "asymmetry": 0.89, "isotope": "33S", "quadrupole_coupling_size_MHz": 33.6, "highest_NQR_line_MHz": 18.9}}}, "ground_state": {"method": "r²SCAN+rVV10", "program": "dft", "energy_above_hull_meV_per_atom": 140, "magnetic_order": "none"}, "notes_on_the_results": {"notes": ["Among the atoms of N, Vzz lies along 2 different directions.", "By Löwdin's projections, N's p orbital along the axis of Vzz holds 1.52 electrons, and the two across it 1.17 each on average. These counts move charge from anions to cations, so they compare only between sites with like neighbours, and to about 0.03 electron. In our tests such counts followed large changes of a gradient, but not always those of about 10%.", "Where the asymmetry is near 1, Vzz's sign and axis say little.", "The remaining notes are on the crystal's structure and ground state.", "Its volume ends 7% smaller than in the measured structure from which it began. The calculation leaves out thermal and zero-point expansion."]}, "run_times": {"this_property": ["r²SCAN+rVV10 single point with electric field gradients (60 atoms, 72 k-points): 15 s on 16 vCPUs (AMD EPYC).", "r²SCAN+rVV10 single point (60 atoms, 72 k-points): 23 s on 16 vCPUs (AMD EPYC).", "Together these used 10 vCPU-minutes."]}}